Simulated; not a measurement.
{"formula": "Lu2Mo3O12", "space_group": "Pbcn", "property": "orbital make-up of the electronic states", "method": {"name": "r²SCAN, with Löwdin's projections of the states", "program": "our DFT code", "known_error": "In our tests on 61 crystals, our DFT code and VASP agreed within 0.05 eV on a centre and 1 point on a share nine times in ten, but another choice of orbitals often changes a share by 10 to 60% of itself, and typically moves a centre by 0.1 eV, or by 0.3 for an early metal's d and 0.7 for a metal's p."}, "notes": ["Our DFT code projects the states on free atoms' orbitals, made orthogonal by Löwdin's method, and our own script averages over energy, so counts and shares are approximate.", "A shell's centre is the mean energy of the middle 80% of its filled states, over all its element's atoms, and its marks are the means around their 10% and 90% points. Its count includes its share of the bonds, so a formally empty shell has one too.", "What a shell has below the lowest energy that is counted, as in the 2s bands of N, O and F, is left out, so its count can be short.", "Energies are from the valence-band top, and states are counted down to −12 eV. A shell may have gaps between its marks, so its centre is a mean and needn't be a level. Weight in a distant band can pull a mark far out, and the centre too.", "The shares of the highest filled and the lowest empty state are means over any states that are degenerate with them. Those within 0.3 eV can differ, since a flatter band nearby can outweigh that state.", "The rest of the states lies in shells that aren't named, such as most elements' outer s, or in no orbital, as between the atoms. Most metals' empty p shells aren't projected on, so their neighbours' counts and shares take in part of that weight.", "The d shell of Lu is wide enough to take in part of the neighbours' states, so its weight in the filled states can be too high.", "r²SCAN puts Lu's filled 4f levels too high, so their centre is too shallow, and their share of the highest filled states can be too high.", "These states are calculated without spin–orbit coupling, which would split Lu 4f.", "The remaining notes are on the crystal's structure and ground state.", "In a wide-gap oxide of Ti, V, Nb, Ta, Mo or W, the gap in r²SCAN is typically 0 to 15% below the measured edge of absorption, by our tests."], "values": {"filled_shells": {"Lu 5d": {"electrons_per_atom": 1.1, "centre_eV": -2.39, "lower_mark_eV": -4.0, "upper_mark_eV": -0.8}, "Lu 4f": {"electrons_per_atom": 14.0, "centre_eV": -1.06, "lower_mark_eV": -1.5, "upper_mark_eV": -0.5}, "Mo 4d": {"electrons_per_atom": 3.4, "centre_eV": -3.39, "lower_mark_eV": -4.0, "upper_mark_eV": -2.6}, "O 2p": {"electrons_per_atom": 4.8, "centre_eV": -1.67, "lower_mark_eV": -3.8, "upper_mark_eV": -0.1}}, "shares_within_0.3_eV_of_the_valence_band_top_percent": {"O 2p": 84, "Lu 4f": 14, "the rest": 1}, "shares_within_0.3_eV_of_the_conduction_band_bottom_percent": {"Mo 4d": 54, "O 2p": 28, "Lu 5d": 15, "the rest": 4}, "shares_of_the_highest_filled_state_percent": {"O 2p": 95, "Lu 4f": 4, "the rest": 1}, "shares_of_the_lowest_empty_state_percent": {"Mo 4d": 54, "O 2p": 23, "Lu 5d": 20, "the rest": 3}}, "structure": {"cell": {"a": 13.753, "b": 9.877, "c": 9.982}, "sites": [["Lu", "8d", 0.1183, 0.2492, 0.0338], ["Mo", "4c", 0, 0.974, 0.25], ["Mo", "8d", 0.1439, 0.3939, 0.383], ["O", "8d", 0.0312, 0.3221, 0.4268], ["O", "8d", 0.0602, 0.1286, 0.8682], ["O", "8d", 0.0858, 0.0778, 0.1684], ["O", "8d", 0.1399, 0.4298, 0.9102], ["O", "8d", 0.1668, 0.3616, 0.2122], ["O", "8d", 0.2364, 0.3216, 0.4826]], "relaxed_in": "r²SCAN", "starting_structure": "a calculated one from the Materials Project"}, "ground_state": {"method": "r²SCAN", "program": "our DFT code", "energy_above_hull_meV_per_atom": 0, "magnetic_order": "none"}, "run_times": {"this_property": ["Our DFT code, r²SCAN single point with density of states (68 atoms, 3×3×3 k-mesh, 144-point k-mesh for the density of states): 7.8 min on 16 vCPUs (AMD EPYC)."]}}